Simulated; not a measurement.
{"formula": "Ba2RhOF6", "space_group": "Cc", "property": "dielectric response", "method": {"name": "r²SCAN finite displacements for the vibrations and the Born charges, by forces and Berry phases, and PBEsol perturbation theory for the electronic permittivity, at 0 K, in its magnetic order", "program": "dft", "known_error": "In our tests on magnetic insulators, nearly all with a U, PBEsol's electronic permittivity on its own structures was typically 17% above the measured one (17 crystals, whose mean errors ran from 5 to 40%), and in CrN, where it stood in as it does here, both permittivities were about 35% above those of one measured film."}, "notes": ["The remaining notes are on the crystal's structure and ground state.", "r²SCAN can choose the wrong magnetic order, or give one to a crystal that really has none."], "caution": "Some of these results are doubtful; see the notes after them.", "structure": {"cell": {"a": 11.445, "b": 9.377, "c": 7.035, "beta": 125.48}, "sites": [["Ba", "4a", 0, 0.1208, 0], ["Ba", "4a", 0.2022, 0.3291, 0.6559], ["Rh", "4a", 0.3762, 0.003, 0.5402], ["O", "4a", 0.368, 0.0738, 0.783], ["F", "4a", 0.0026, 0.1479, 0.3754], ["F", "4a", 0.0635, 0.4082, 0.1753], ["F", "4a", 0.1863, 0.089, 0.8893], ["F", "4a", 0.2796, 0.185, 0.3779], ["F", "4a", 0.318, 0.4619, 0.0504], ["F", "4a", 0.4762, 0.1721, 0.2089]], "relaxed_in": "r²SCAN", "starting_structure": "a guess, made by putting other elements into another crystal's structure, and relaxing or resizing it with learned potentials"}, "values": {"static_permittivity": null, "electronic_permittivity": null, "ionic_permittivity": null, "refractive_index": null, "principal_refractive_indices": null, "birefringence": null, "reflectance_below_the_gap": null, "electronic_polarisability_Å3_per_formula_unit": null, "static_permittivity_tensor": null, "electronic_permittivity_tensor": null, "born_charges_e": null, "infrared_active_frequencies_cm-1": null, "permittivity_that_each_adds": null, "other_optical_frequencies_cm-1": null, "highest_polar_longitudinal_frequency_cm-1": null}, "ground_state": {"method": "r²SCAN", "program": "dft", "energy_above_hull_meV_per_atom": 3, "magnetic_order": "antiferromagnetic"}, "notes_on_the_results": {"notes": ["Perturbation theory here doesn't take r²SCAN with spin, so the electronic permittivity is PBEsol's, on the same structure. HSE06 gave no electronic permittivity. The response to a field didn't converge with the k-points of our usual mesh, and no finer one was run. So PBEsol stood in for HSE06. In our tests PBEsol+U's value was 8 to 34% above HSE06's in seven magnets, and 81% in one with a narrow gap, so it doesn't compare well with another crystal's in HSE06.", "The numbers that follow are only as calculated, and are too unsure to count as results. In PBEsol the gap is only 0.09 eV, under our limit of 0.1 eV, below which the response to a field may not be converged. The response to a field didn't converge with the k-points. The DFT code puts the error of ε∞ at 7.4.", "Electronic permittivity ε∞, with the ions held: 3.12 along b, and from 3.04 to 95.78 in the plane of a and c, with a mean of 33.98. Well below the gap and above the vibrations, the mean gives a refractive index of 5.829, and the birefringence is 8.044.", "Born charges in e, as means over directions, with their range over an element's sites: Ba +2.71 to +2.78, Rh +0.93, O −0.06, F −1.34 to −0.86.", "Static permittivity, with the ions free and the cell held: 8.97 along b, and from 9.54 to 103 in the plane of a and c, with a mean of 40.4. Of the 6.46 that the ions add to the mean permittivity, 1.06 comes from the vibration at 75 cm⁻¹ (kinetic energy 38% Ba, 30% F and 27% Rh). The polar vibrations' mean frequency, weighted by what each adds and taken over inverse squares, is 117 cm⁻¹.", "Optical vibrations at Γ, without the longitudinal shift, run from 62 to 687 cm⁻¹, and number 57. The lowest optical vibration's kinetic energy is 76% Ba and 16% F, and the highest one's 87% O and 12% Rh. With the field that a long polar wave brings, the highest frequency in any direction is 688 cm⁻¹.", "A comparison in PBEsol, on the crystal relaxed again, gave no result. In PBEsol the crystal has no gap, so it screens a steady field completely. That relaxation, and any run in PBEsol with phonons or Berry phases, count in this record's times, but not in its values.", "The remaining notes are on the crystal's structure and ground state.", "In r²SCAN, a gap as narrow as this crystal's is often half the real one, or less."]}, "run_times": {"this_property": ["r²SCAN finite-difference Γ-point phonons with their ground state (20 atoms, 140 k-points, spin-polarised): 1.8 h on 16 vCPUs (AMD EPYC).", "r²SCAN single point with Berry-phase polarisation, 61 runs (20 atoms, 150 k-points, spin-polarised): 27 s to 1.8 min each on 16 vCPUs, summing to 53 min.", "HSE06 single point (20 atoms, 3×3×3 k-mesh, spin-polarised): 2.1 min on 16 vCPUs (Intel Xeon).", "HSE06 DFPT permittivity and Born charges with their ground state (20 atoms, 3×3×3 k-mesh, spin-polarised): 65 min on 32 vCPUs (Intel Xeon).", "PBEsol single point (20 atoms, 32 k-points, spin-polarised): 21 s on 4 vCPUs (AMD EPYC).", "PBEsol single point, 3 runs (20 atoms, spin-polarised): from 34 s (140 k-points) to 1.7 min (320 k-points) on 16 vCPUs, summing to 3.4 min.", "PBEsol single point with band energies, 10 runs (20 atoms, spin-polarised): from 25 s (140 k-points, bands at 15 k-points) to 4.1 min (320 k-points, bands at 402 k-points) on 16 vCPUs, summing to 16 min.", "PBEsol DFPT permittivity and Born charges with their ground state, 2 runs (20 atoms, spin-polarised): 8.7 min (140 k-points, 640-point k-mesh for the field's response in a reduced basis) and 27 min (540 k-points, 1,400-point k-mesh for the field's response in a reduced basis) on 32 vCPUs.", "PBEsol relaxation (20 atoms, 60 k-points, spin-polarised, 6 steps): 49 s on 16 vCPUs (Intel Xeon).", "Together these used 102 vCPU-hours."]}}